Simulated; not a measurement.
{"material": "amorphous Hf₆₈Zr₁₉Ti₇Sr₆ oxide", "family": "amorphous high-κ oxides", "design": {"base": "Hf", "second": "Zr", "second_percent": 19, "third": "Sr", "third_percent": 6, "fourth": "Ti", "fourth_percent": 7, "nitrogen": 0}, "nominal_atomic_percent": {"Hf": 23.13, "O": 65.99, "Sr": 2.04, "Ti": 2.38, "Zr": 6.46}, "method": "One cell of this glass, which learned potentials quenched from the melt and DFT then relaxed. One cell's values scatter about the glass's. Springs kept the hot anions from pairing. So fast a quench leaves more disorder than a real glass has, and the composition may really crystallise or unmix. VASP then calculated the cells in r²SCAN+rVV10 at one k-point, without spin. A cell counts as relaxed if no force is over 0.15 eV/Å. A learned potential proposes how the ions follow a strain or a field, and directions in which it slides are pinned. That can leave one cell's modulus a fifth too high. The moduli are Voigt's averages, an upper bound. Neighbours are counted within 1.32 times the cation's usual distance to its three nearest anions, and their means are over the cations. The mean bond length averages each kind of bond's median. The formation energy is from the elements' crystals and molecules, whose runs had their own cutoff and k-meshes, with no correction. The electrons' responses are plain r²SCAN's. The spectrum is of independent electrons on a finer mesh, with the empty bands raised by HSE06's shift. Tauc's line is fitted where α is 30,000 to 200,000 per cm, and no gap is given where it ends well below the cells' lowest transitions. The index is at 633 nm, from ε∞ in a finite field, with that spectrum's dispersion.", "check_against_measurements": {"summary": "Against measurements on dense films and bulk glasses of oxides and oxynitrides, this method's mean error, and its root-mean-square error in a change, were: density 1% low and 5% (45 cases); Young's modulus 18% low and 21% (29 cases); index 1% high and 3% (34 cases); dielectric constant κ 3% low and 37% (76 cases); Tauc gap 13% low and 23% (31 cases, and 1 with no value). Over amorphous materials of all sorts, they were 1% high and 2% for 50 bond lengths, and 1% high and 13% for 53 coordination numbers. No formation energy or thermal conductivity was compared.", "properties": {"density": {"bar": "met", "least_change_taken_as_resolved": "12%"}, "Young's modulus": {"bar": "missed, with an error in a change of 21% (23% among films), against a bar of 11% and 64% for predicting no change", "least_change_taken_as_resolved": "26%"}, "refractive index": {"bar": "missed, with an error in a change of 4.1% among films, against a bar of 3.5% and 19% for predicting no change", "least_change_taken_as_resolved": "7%"}, "dielectric constant κ": {"bar": "missed, with an error in a change of 37% (45% among films), against a bar of 15% and 90% for predicting no change", "least_change_taken_as_resolved": "57%"}, "Tauc gap": {"bar": "missed, with an error in a change of 23%, against a bar of 9% and 39% for predicting no change", "least_change_taken_as_resolved": "26%"}, "mean bond length": {"bar": "missed, with an error in a change of 2.7% among films, against a bar of 2% and 22% for predicting no change", "least_change_taken_as_resolved": "4%"}, "mean coordination number": {"bar": "missed, with an error in a change of 13% (15% among films), against a bar of 10% and 69% for predicting no change", "least_change_taken_as_resolved": "17%"}}}, "atoms_in_the_cell": {"Hf": 23, "O": 64, "Sr": 2, "Ti": 2, "Zr": 6}, "density_g_per_cm3": 8.273, "youngs_modulus_gpa": 130.505, "mean_coordination": 6.394, "mean_bond_length_angstrom": 2.128, "formation_energy_ev_per_atom": -3.661, "static_dielectric_constant": 22.866, "refractive_index": 2.131, "tauc_gap_ev": 4.48, "bulk_modulus_gpa": 88.361, "shear_modulus_gpa": 52.042, "electronic_dielectric_constant": 4.397, "hse06_gap_between_levels_at_gamma_ev": 4.516, "failures": [], "structure_from_the_learned_potential": {"cubic_cell_side_angstrom": 10.652, "positions_angstrom": {"Hf": [[0.133, 0.261, 2.093], [3.324, 7.628, 6.126], [6.331, 9.245, 6.147], [6.149, 7.782, 1.142], [7.835, 1.759, 1.385], [0.72, 6.041, 3.383], [4.035, 9.814, 3.726], [7.906, 0.265, 4.226], [6.563, 3.611, 3.957], [6.715, 1.813, 8.977], [4.317, 1.359, 6.225], [9.455, 0.644, 7.633], [0.512, 8.647, 5.194], [9.332, 3.796, 6.737], [4.19, 9.589, 8.56], [9.759, 3.347, 3.583], [0.767, 9.053, 8.652], [4.928, 6.217, 3.701], [8.304, 4.983, 0.409], [7.42, 9.309, 9.302], [3.262, 2.837, 3.448], [0.964, 1.365, 5.238], [0.967, 3.189, 0.946]], "O": [[10.633, 2.141, 7.011], [0.642, 7.286, 9.68], [9.634, 1.416, 4.417], [2.616, 2.813, 5.735], [8.002, 3.791, 2.285], [0.243, 4.439, 2.337], [7.366, 3.18, 10.412], [1.206, 2.167, 3.3], [2.877, 6.089, 10.179], [8.709, 0.032, 2.289], [0.679, 10.268, 3.895], [1.342, 6.512, 5.287], [4.366, 7.67, 7.824], [9.445, 7.615, 5.943], [7.925, 8.607, 0.467], [9.384, 8.899, 8.584], [7.589, 8.923, 4.505], [2.997, 0.717, 7.702], [5.018, 8.109, 4.779], [2.523, 9.166, 9.672], [7.868, 5.175, 7.293], [0.173, 9.412, 0.773], [4.986, 2.832, 4.906], [6.937, 1.697, 3.143], [2.513, 5.077, 7.474], [1.132, 6.987, 1.642], [8.247, 2.412, 7.798], [0.437, 0.364, 8.965], [4.261, 1.231, 2.405], [9.85, 2.159, 1.602], [8.221, 3.363, 5.091], [5.021, 4.352, 2.818], [6.515, 5.926, 0.291], [8.304, 0.468, 9.375], [5.296, 2.537, 7.754], [10.233, 7.864, 3.506], [6.527, 5.48, 4.794], [5.643, 9.553, 2.257], [6.348, 0.878, 0.31], [6.65, 7.011, 2.897], [3.97, 0.622, 10.077], [10.44, 5.313, 7.631], [0.322, 3.764, 5.265], [6.045, 10.511, 8.16], [7.121, 8.047, 7.673], [4.245, 6.977, 1.787], [5.409, 8.878, 10.169], [3.94, 5.824, 5.487], [1.397, 1.192, 0.705], [2.54, 8.611, 4.464], [3.051, 0.741, 4.644], [2.45, 4.768, 3.831], [9.524, 5.404, 4.19], [1.948, 3.301, 9.666], [8.824, 6.493, 9.778], [1.619, 8.288, 7.061], [8.024, 10.617, 6.33], [10.415, 4.467, 10.433], [4.27, 9.739, 6.469], [0.203, 10.308, 6.389], [3.198, 9.533, 1.792], [5.79, 0.236, 4.964], [2.814, 3.459, 1.588], [8.943, 6.373, 1.796]], "Sr": [[5.45, 5.053, 7.164], [4.495, 4.59, 0.441]], "Ti": [[4.717, 0.12, 1.093], [2.029, 4.678, 5.741]], "Zr": [[8.901, 6.802, 7.72], [9.871, 7.671, 0.574], [2.62, 7.803, 0.658], [2.164, 1.318, 9.447], [1.298, 5.285, 9.115], [8.405, 7.031, 3.975]]}}, "structure_relaxed_by_dft": {"cubic_cell_side_angstrom": 10.608, "positions_angstrom": {"Hf": [[0.177, 0.269, 2.104], [3.302, 7.568, 6.102], [6.318, 9.185, 6.129], [6.098, 7.738, 1.117], [7.824, 1.71, 1.349], [0.699, 6.009, 3.374], [4.033, 9.761, 3.717], [7.876, 0.248, 4.204], [6.54, 3.587, 3.915], [6.66, 1.824, 8.938], [4.311, 1.346, 6.202], [9.404, 0.664, 7.618], [0.507, 8.603, 5.183], [9.288, 3.79, 6.694], [4.165, 9.555, 8.512], [9.717, 3.307, 3.564], [0.751, 9.056, 8.585], [4.89, 6.182, 3.666], [8.271, 4.953, 0.415], [7.382, 9.303, 9.288], [3.263, 2.82, 3.431], [0.974, 1.355, 5.237], [0.968, 3.181, 0.937]], "O": [[10.595, 2.146, 6.992], [0.621, 7.285, 9.628], [9.61, 1.388, 4.404], [2.612, 2.8, 5.718], [7.971, 3.761, 2.261], [0.243, 4.406, 2.333], [7.307, 3.171, 10.373], [1.215, 2.129, 3.275], [2.871, 6.094, 10.13], [8.703, 0.011, 2.279], [0.69, 10.22, 3.914], [1.332, 6.478, 5.278], [4.361, 7.626, 7.795], [9.414, 7.597, 5.935], [7.879, 8.574, 0.482], [9.325, 8.901, 8.563], [7.557, 8.868, 4.483], [2.965, 0.687, 7.65], [5.005, 8.051, 4.765], [2.494, 9.164, 9.619], [7.836, 5.173, 7.252], [0.232, 9.364, 0.794], [4.969, 2.796, 4.862], [6.924, 1.673, 3.104], [2.521, 5.098, 7.44], [1.113, 6.929, 1.626], [8.188, 2.418, 7.76], [0.411, 0.394, 8.952], [4.249, 1.232, 2.4], [9.829, 2.136, 1.588], [8.178, 3.312, 5.066], [4.998, 4.323, 2.782], [6.477, 5.897, 0.268], [8.272, 0.506, 9.376], [5.234, 2.561, 7.734], [10.182, 7.823, 3.495], [6.51, 5.462, 4.754], [5.613, 9.511, 2.247], [6.318, 0.842, 0.293], [6.613, 6.97, 2.858], [3.968, 0.646, 10.02], [10.405, 5.296, 7.593], [0.331, 3.719, 5.228], [6.015, 10.493, 8.114], [7.085, 8.019, 7.663], [4.202, 6.968, 1.788], [5.37, 8.857, 10.119], [3.924, 5.763, 5.461], [1.415, 1.192, 0.697], [2.54, 8.545, 4.431], [3.047, 0.734, 4.632], [2.443, 4.754, 3.8], [9.478, 5.355, 4.202], [1.951, 3.319, 9.617], [8.787, 6.477, 9.755], [1.62, 8.242, 7.028], [7.993, 10.572, 6.303], [10.352, 4.45, 10.387], [4.257, 9.686, 6.426], [0.217, 10.249, 6.422], [3.167, 9.516, 1.788], [5.767, 0.219, 4.938], [2.813, 3.445, 1.571], [8.908, 6.33, 1.815]], "Sr": [[5.429, 5.104, 7.198], [4.475, 4.534, 0.382]], "Ti": [[4.684, 0.121, 1.086], [2.04, 4.656, 5.716]], "Zr": [[8.879, 6.788, 7.707], [9.825, 7.653, 0.596], [2.573, 7.801, 0.649], [2.152, 1.331, 9.397], [1.292, 5.289, 9.074], [8.34, 6.974, 3.958]]}}, "run_times": ["melt and quench on the learned potential PET-MAD-S 1.6 (with VASP's single points, to correct its pressure), 6 runs (97 to 100 atoms): 6,597 to 13,693 s each on 4 vCPUs (AMD EPYC).", "r²SCAN+rVV10 relaxation in VASP, 6 runs (97 to 100 atoms): 328 to 9,647 s each on 16 vCPUs (AMD EPYC, Intel Xeon).", "r²SCAN response to a field in VASP, 4 runs (97 to 100 atoms): 1,720 to 2,522 s each on 16 vCPUs (AMD EPYC).", "r²SCAN+rVV10 force constants in VASP, 4 runs (97 to 100 atoms): 909 to 2,985 s each on 16 vCPUs (AMD EPYC).", "r²SCAN+rVV10 elastic constants in VASP, 6 runs (97 to 100 atoms): 1,239 to 1,744 s each on 16 vCPUs (AMD EPYC, Intel Xeon).", "HSE06 levels in VASP, 4 runs (97 to 100 atoms): 258 to 349 s each on 16 vCPUs (AMD EPYC, Intel Xeon).", "r²SCAN optical spectrum in VASP, 4 runs (97 to 100 atoms): 726 to 1,296 s each on 16 vCPUs (AMD EPYC)."]}